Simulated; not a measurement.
{"formula": "AgIn", "space_group": "P-6m2", "property": "relaxed structure and formation energy", "method": {"name": "r²SCAN", "program": "dft", "known_error": "On alloys and other crystals with few anions or none in our tests, it missed measured formation enthalpies by 0.05 eV per atom and volumes by 1.5% on average. Its competing phases and elements may have used any of our builds. Put on one zero, their energies agreed within 0.13 meV per atom in nine of ten, but about one magnetic run in fifty ended in another state."}, "notes": ["A learned potential took the relaxation's first steps, and DFT finished it. No distortion of lower symmetry was looked for, except any that an order of spins or orbitals brings, so the crystal may be unstable against one.", "The hull is built from a list of measured and predicted phases of these elements, in the same method. Most of those were relaxed by a learned potential and then loosely by DFT, which in a few left the potential's cell as it was.", "In our tests the cohesive energies of 22 transition metals missed by 0.4 eV per atom on average, and a compound carries its elements' errors in proportion.", "The states at the Fermi level are averaged over about 0.1 eV.", "The formation energy is relative to fcc Ag and tetragonal In."], "structure": {"cell": {"a": 3.21, "c": 4.607}, "sites": [["Ag", "1a", 0, 0, 0], ["In", "1d", "1/3", "2/3", 0.5]], "relaxed_in": "r²SCAN", "before_relaxation": {"source": "a calculated one from the Alexandria database", "space_group": "P-6m2", "cell": {"a": 3.257, "c": 4.629}, "sites": [["Ag", "1a", 0, 0, 0], ["In", "1d", "1/3", "2/3", 0.5]]}}, "values": {"formation_energy_eV_per_atom": 0.01, "energy_above_hull_meV_per_atom": 71, "cohesive_energy_eV_per_atom": 2.62, "band_gap_eV": 0.0, "states_at_fermi_level_per_eV_per_atom": 0.27, "unenhanced_sommerfeld_coefficient_mJ_per_K2_per_mol_of_atoms": 0.64, "density_g_per_cm3": 8.99, "volume_Å3_per_atom": 20.56, "magnetic_order": "none", "dimensions_of_bonding": 3, "is_polar": false, "nearest_neighbours_Å": {"Ag–In": 2.96}, "neighbours": {"Ag": "6 In at 2.96 Å and 6 Ag at 3.21 Å [anticuboctahedron]", "In": "6 Ag at 2.96 Å and 6 In at 3.21 Å [anticuboctahedron]"}, "lowest_mixture_of_other_formulas": [{"formula": "AgIn2", "space_group": "Fm-3m", "share_of_atoms": 0.6, "formation_energy_eV_per_atom": -0.066, "structure_is_by_analogy": true}, {"formula": "Ag3In", "space_group": "Pmmn", "share_of_atoms": 0.4, "formation_energy_eV_per_atom": -0.054, "structure_is_by_analogy": true}], "energy_above_that_mixture_meV_per_atom": 71}, "notes_on_the_results": {"notes": ["Another structure of this formula, one from Alexandria in space group Pnma, lies 36 meV per atom below the crystal. That structure has a formation energy of −0.026 eV per atom and 21.0 Å³ per atom, and is listed with 8 atoms in its primitive cell. On its own mesh of k-points, that structure's gap is zero in r²SCAN.", "The AgIn₂ in the mixture lies 19 meV per atom below a measured form, which is in space group I4/mcm (COD 1509415).", "The relaxed crystal is itself among the listed phases, one built by analogy with a form of AgAl.", "No lower state came from starting with parallel spins."]}, "run_times": {"relaxation_and_ground_state": ["The learned potential PET-MAD, first guess at the structure, which DFT may not use (2 atoms): 11 s on 4 vCPUs (AMD EPYC).", "r²SCAN single point, 4 runs (2 atoms): from 6 s (1,521 k-points, light settings) to 11 s (1,521 k-points, spin-polarised, light settings) on 4 vCPUs (Intel Xeon), summing to 34 s.", "r²SCAN relaxation, 2 runs (2 atoms, 5 steps): 37 s (6,615 k-points) and 87 s (2,816 k-points) on 4 vCPUs (Intel Xeon).", "r²SCAN single point with band energies (2 atoms, 1,296 k-points, bands at 360 k-points): 6 s on 4 vCPUs (Intel Xeon).", "Together these used 12 vCPU-minutes."]}}